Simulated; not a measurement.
{"material": "amorphous SiO₂/largely crystalline HfO₂ with an oxide layer of 75% P and 25% Nd", "family": "dipole layers between amorphous silica and largely crystalline hafnia", "design": {"dopant": "P", "codopant": "Nd", "share": 25}, "added_cations_1e14_per_cm2": {"Nd": 1.81, "P": 5.44}, "method": "Learned potentials made this structure. NEP89 quenched the two films, and PET-MAD relaxed them, and then, with every mass set to 25 u, melted the middle of the stack at 5000 K, held it at 3200 K for 4.5 ps, cooled it to 1400 K in 9 ps and then to 100 K, and relaxed it. r²SCAN in our DFT code at 500 eV (PAW, Γ point, dipole correction) then relaxed it for up to 12 steps, towards 0.12 eV/Å. Atoms tagged 0 stayed where the potentials put them, and those tagged 2 moved as one body. The undoped stacks' and crystalline oxides' values were calculated beforehand in our DFT code, with the same PAW files. A threshold shift is the vacuum step of a blank, which is the same stack with a layer of HfO₂, less this stack's. The learned potential is poor for open 4f shells, so it melted La in place of Nd, and only the DFT relaxation tells the two apart. There Nd is trivalent, with its 4f electrons held in the core, so their levels are left out of the gap. In trials with P alone, no chain of bonds joined the silica to the hafnia in 3 of 16 cells. The shift of such a cell is that of two separate faces with the oxide between them, and not of a bonded gate stack.", "check_against_measurements": "This method missed its check: for six elements, differences between mean shifts were 0.32 V off, where 0.25 was allowed and predicting no change gives 0.44. That supports a large change's direction, and not its size. The other quantities are unchecked. No measured shift was compared for Nd. No measured shift was compared for P.", "limits": "There is no silicon channel, gate metal or fixed charge, and the layer was put at the interface by hand. The potentials have no explicit long-range electrostatics. PET-MAD's energies favour large dipoles more than r²SCAN's do, so it probably exaggerates differences between layers. The slab's free faces can set its gap. The melt's height is fixed by an assumed volume for each oxide, which the added thickness mostly repeats.", "note": "This is one small glass. Its step scatters from glass to glass by 0.6 to 1.2 V, depending on the layer, so only the mean of many is a prediction. A state's shares are as our DFT code divides it among the atoms, and another division would give other shares.", "caution": "Some of these results are doubtful; see the notes after them.", "zero_of_the_shifts": "The blank only adds HfO₂ to HfO₂, which should shift nothing, yet its vacuum step lies 0.26 ± 0.05 V from that of the stack with no layer, for an unknown cause. So the zero of these shifts is unsure by about that much, and those from the blank were mostly more negative than the measured ones.", "threshold_shift_of_all_cells_V": {"mean": -0.706, "standard_error": 0.099, "cells": 126, "mean_from_the_stack_with_no_layer": -0.432}, "r2SCAN": {"vacuum_step_hafnia_less_silica_eV": -0.638, "slab_gap_eV": 4.216, "highest_filled_state_shares": {"Si": 0.0, "O": 0.96, "Hf": 0.04, "P": 0.0, "Nd": 0.0}, "lowest_empty_state_shares": {"Si": 0.0, "O": 0.39, "Hf": 0.6, "P": 0.01, "Nd": 0.0}, "threshold_shift_V": -1.14, "largest_force_left_eV_per_angstrom": 0.11, "dopants": {"Nd": {"effective_coordination_number": 4.7, "oxygen_bond_angstrom": 2.331, "share_of_its_oxygens_on_Si": 0.2, "share_of_its_oxygens_on_Hf": 0.3}, "P": {"effective_coordination_number": 3.93, "oxygen_bond_angstrom": 1.54, "share_of_its_oxygens_on_Si": 0.21, "share_of_its_oxygens_on_Hf": 0.58}}, "Si_O_Si_bridges": 44, "oxygens_on_one_Si": 8, "O_O_bonds": 0}, "structure_from_the_learned_potentials": {"cell_angstrom": [10.5, 10.5, 30.0], "elements": "Si O O Si O O O O O O O O O O Si O O O O Si O Si O Si O O O Si O O Si O Si Si O O O O O Si O O Si Si Si Si Si O O O O O O Si Si O O O Si Si Si Si O O O O O O Si Si O O O O O Hf O O Hf Hf O O O Hf Hf O Hf O Hf O O Hf O O O O O O O O O O Hf Hf O Hf O Hf Hf Hf O O Hf O O O O O O O O Hf O O O O O O Hf O O Hf O Hf Hf O Hf O Hf Hf Hf O O O O O O P O O O O O O P Nd O P O O O O O O P P P O O Nd", "tags": "01100000110010110111111101010010011001101110101111100110110000110000011012222112121222122211122222122121112111112111221112112121122211112221212211111111111111111111111111", "positions_angstrom": [[5.218, 5.362, 7.945], [1.677, 5.756, 11.913], [9.347, 3.074, 9.223], [4.324, 3.213, 6.056], [1.137, 1.319, 5.871], [6.629, 0.207, 6.074], [0.399, 10.289, 8.026], [4.559, 6.758, 7.386], [3.111, 4.75, 9.824], [2.756, 1.622, 12.572], [2.836, 3.386, 5.414], [2.194, 7.564, 6.601], [1.11, 8.677, 9.878], [7.838, 1.337, 8.191], [1.872, 3.797, 9.186], [8.435, 5.402, 9.874], [4.456, 1.588, 6.184], [9.057, 9.026, 9.768], [7.062, 7.116, 11.166], [9.484, 3.274, 13.324], [5.724, 5.558, 9.458], [4.416, 9.774, 9.38], [3.345, 10.301, 10.5], [6.763, 3.05, 11.806], [0.028, 6.51, 5.453], [0.255, 2.613, 12.489], [10.154, 7.907, 7.607], [1.877, 9.7, 10.869], [5.563, 3.87, 5.18], [4.366, 4.037, 7.478], [3.975, 2.604, 12.966], [4.326, 9.26, 6.233], [7.028, 4.199, 5.881], [9.567, 4.664, 8.996], [1.798, 8.984, 12.361], [3.38, 8.829, 8.598], [7.637, 2.713, 6.09], [5.493, 8.939, 10.213], [5.443, 2.301, 12.382], [1.472, 2.885, 6.15], [4.29, 6.307, 11.807], [7.35, 9.603, 11.823], [6.261, 8.446, 11.537], [0.607, 7.782, 6.283], [3.083, 5.232, 11.415], [0.201, 0.11, 6.404], [8.787, 9.87, 11.14], [6.591, 4.642, 11.702], [9.738, 4.83, 13.448], [8.083, 2.758, 12.667], [10.249, 8.979, 17.455], [1.792, 2.91, 7.742], [9.182, 0.542, 6.093], [6.961, 5.661, 10.506], [8.263, 1.944, 9.59], [9.522, 5.233, 7.503], [6.931, 2.534, 10.279], [1.832, 2.683, 10.329], [10.381, 8.952, 8.839], [7.81, 1.194, 6.589], [5.103, 0.162, 6.626], [3.623, 8.076, 7.172], [0.64, 4.837, 9.331], [8.876, 0.899, 10.658], [5.194, 0.178, 8.233], [0.514, 9.245, 5.569], [6.644, 5.122, 7.176], [0.252, 3.848, 5.677], [9.777, 5.136, 5.915], [1.416, 1.907, 11.656], [3.467, 4.052, 12.51], [8.309, 4.967, 5.194], [0.226, 9.902, 21.128], [5.434, 8.573, 22.996], [5.435, 5.854, 22.811], [1.937, 7.108, 24.393], [1.936, 5.855, 22.811], [8.919, 2.876, 18.933], [8.751, 6.008, 20.713], [5.432, 1.853, 24.385], [8.759, 10.378, 18.846], [3.682, 0.56, 24.749], [9.05, 7.861, 19.927], [7.183, 9.69, 23.282], [0.184, 4.446, 23.299], [1.931, 3.328, 23.003], [3.707, 10.483, 18.194], [7.18, 3.0, 24.819], [8.931, 1.853, 24.387], [8.933, 3.331, 23.006], [7.075, 1.933, 20.778], [0.308, 8.792, 19.421], [4.927, 1.541, 18.828], [7.183, 8.254, 24.815], [1.927, 0.604, 22.798], [8.938, 5.859, 22.817], [8.93, 0.606, 22.798], [1.936, 8.575, 22.995], [6.826, 7.134, 20.677], [0.181, 2.999, 24.82], [5.432, 0.602, 22.797], [7.235, 4.701, 21.209], [3.683, 4.443, 23.292], [2.053, 0.724, 20.751], [2.013, 4.226, 19.205], [3.83, 3.188, 19.37], [3.685, 8.256, 24.814], [1.926, 5.652, 20.611], [5.444, 0.725, 20.698], [0.569, 2.794, 18.713], [5.42, 9.725, 19.209], [3.739, 4.686, 21.148], [5.434, 7.106, 24.394], [8.88, 0.141, 16.181], [5.37, 4.447, 18.986], [2.026, 9.875, 19.183], [7.18, 0.558, 24.754], [3.687, 5.811, 24.766], [5.746, 7.129, 18.196], [8.476, 5.364, 18.824], [2.417, 1.727, 18.877], [3.684, 9.691, 23.278], [3.686, 10.026, 21.211], [0.362, 1.351, 17.443], [7.185, 5.812, 24.772], [3.672, 8.517, 17.665], [8.935, 8.577, 23.004], [3.753, 2.051, 21.036], [8.751, 1.046, 20.659], [5.434, 3.327, 23.0], [0.192, 5.812, 24.775], [1.93, 1.853, 24.386], [0.069, 4.973, 21.105], [7.085, 8.618, 19.386], [5.526, 5.628, 20.592], [1.171, 7.118, 19.648], [0.185, 9.693, 23.28], [0.179, 0.558, 24.755], [8.937, 7.11, 24.4], [0.088, 1.204, 15.561], [7.183, 4.445, 23.297], [3.686, 6.1, 17.244], [3.681, 3.0, 24.815], [0.188, 8.256, 24.813], [3.828, 6.833, 19.692], [4.218, 2.539, 14.599], [1.865, 2.458, 15.416], [4.178, 7.181, 18.2], [0.937, 0.484, 11.081], [3.263, 7.095, 13.987], [5.486, 5.984, 14.152], [3.538, 0.807, 16.325], [9.804, 9.4, 12.33], [9.526, 2.571, 14.778], [8.899, 9.712, 17.373], [1.176, 5.769, 14.073], [0.272, 7.886, 14.049], [8.749, 4.105, 17.97], [3.808, 3.27, 16.9], [0.216, 1.883, 20.5], [7.72, 8.747, 17.388], [0.711, 10.35, 14.165], [10.19, 4.218, 17.408], [5.326, 8.2, 12.867], [4.577, 6.85, 13.303], [3.31, 2.26, 15.868], [0.523, 9.134, 13.271], [7.278, 9.915, 21.063], [7.666, 3.99, 16.92], [5.607, 5.015, 16.536]]}, "structure_after_r2SCAN": {"cell_angstrom": [10.5, 10.5, 30.0], "elements": "Si O O Si O O O O O O O O O O Si O O O O Si O Si O Si O O O Si O O Si O Si Si O O O O O Si O O Si Si Si Si Si O O O O O O Si Si O O O Si Si Si Si O O O O O O Si Si O O O O O Hf O O Hf Hf O O O Hf Hf O Hf O Hf O O Hf O O O O O O O O O O Hf Hf O Hf O Hf Hf Hf O O Hf O O O O O O O O Hf O O O O O O Hf O O Hf O Hf Hf O Hf O Hf Hf Hf O O O O O O P O O O O O O P Nd O P O O O O O O P P P O O Nd", "tags": "01100000110010110111111101010010011001101110101111100110110000110000011012222112121222122211122222122121112111112111221112112121122211112221212211111111111111111111111111", "positions_angstrom": [[5.218, 5.362, 7.945], [1.647, 5.985, 11.695], [9.329, 3.103, 9.237], [4.324, 3.213, 6.056], [1.137, 1.319, 5.871], [6.629, 0.207, 6.074], [0.399, 10.289, 8.026], [4.559, 6.758, 7.386], [3.108, 4.825, 9.715], [2.677, 1.706, 12.549], [2.836, 3.386, 5.414], [2.194, 7.564, 6.601], [1.11, 8.692, 9.878], [7.838, 1.337, 8.191], [1.872, 3.837, 9.15], [8.439, 5.454, 9.865], [4.456, 1.588, 6.184], [9.054, 9.056, 9.761], [7.06, 7.168, 11.157], [9.401, 3.408, 13.166], [5.736, 5.592, 9.442], [4.401, 9.79, 9.376], [3.328, 10.348, 10.473], [6.692, 3.107, 11.743], [0.028, 6.51, 5.453], [0.153, 2.644, 12.378], [10.154, 7.907, 7.607], [1.856, 9.757, 10.844], [5.563, 3.87, 5.18], [4.366, 4.037, 7.478], [3.874, 2.745, 12.86], [4.326, 9.26, 6.233], [7.028, 4.199, 5.881], [9.559, 4.686, 9.004], [1.784, 9.113, 12.363], [3.38, 8.829, 8.598], [7.637, 2.713, 6.09], [5.478, 8.964, 10.207], [5.321, 2.41, 12.25], [1.472, 2.885, 6.15], [4.292, 6.37, 11.713], [7.332, 9.641, 11.82], [6.246, 8.487, 11.534], [0.607, 7.782, 6.283], [3.037, 5.366, 11.284], [0.201, 0.11, 6.404], [8.762, 9.909, 11.127], [6.578, 4.702, 11.683], [9.651, 4.966, 13.092], [7.996, 2.776, 12.613], [10.133, 9.315, 17.17], [1.792, 2.91, 7.742], [9.182, 0.542, 6.093], [6.965, 5.716, 10.496], [8.231, 1.979, 9.58], [9.522, 5.233, 7.503], [6.887, 2.598, 10.215], [1.86, 2.744, 10.305], [10.381, 8.952, 8.839], [7.81, 1.194, 6.589], [5.103, 0.162, 6.626], [3.623, 8.076, 7.172], [0.632, 4.861, 9.311], [8.825, 0.937, 10.65], [5.194, 0.178, 8.233], [0.514, 9.245, 5.569], [6.644, 5.122, 7.176], [0.252, 3.848, 5.677], [9.777, 5.136, 5.915], [1.361, 1.961, 11.597], [3.304, 4.169, 12.39], [8.309, 4.967, 5.194], [0.099, 10.258, 20.868], [5.32, 8.959, 22.744], [5.322, 6.24, 22.56], [1.824, 7.494, 24.141], [1.823, 6.241, 22.56], [8.805, 3.158, 18.753], [8.636, 6.351, 20.462], [5.318, 2.239, 24.133], [8.638, 10.688, 18.586], [3.568, 0.946, 24.498], [8.948, 8.181, 19.652], [7.069, 10.077, 23.03], [0.071, 4.832, 23.047], [1.818, 3.714, 22.751], [3.611, 10.769, 18.002], [7.067, 3.386, 24.567], [8.817, 2.239, 24.136], [8.82, 3.717, 22.754], [6.97, 2.292, 20.576], [0.185, 9.151, 19.154], [4.806, 1.864, 18.617], [7.069, 8.641, 24.563], [1.814, 0.99, 22.546], [8.824, 6.245, 22.566], [8.817, 0.992, 22.547], [1.822, 8.961, 22.743], [6.72, 7.498, 20.428], [0.068, 3.386, 24.569], [5.318, 0.988, 22.546], [7.113, 5.074, 20.965], [3.57, 4.829, 23.04], [1.936, 1.068, 20.509], [1.9, 4.582, 18.97], [3.711, 3.529, 19.171], [3.572, 8.642, 24.562], [1.811, 6.019, 20.358], [5.358, 1.074, 20.454], [0.473, 3.137, 18.511], [5.333, 10.043, 18.973], [3.624, 5.058, 20.902], [5.321, 7.493, 24.142], [8.753, 0.488, 15.932], [5.264, 4.77, 18.776], [1.908, 10.2, 18.933], [7.067, 0.944, 24.502], [3.574, 6.197, 24.514], [5.666, 7.415, 17.924], [8.354, 5.647, 18.593], [2.301, 2.074, 18.671], [3.571, 10.077, 23.026], [3.58, 10.381, 20.934], [0.265, 1.639, 17.276], [7.071, 6.198, 24.52], [3.608, 8.837, 17.393], [8.821, 8.964, 22.752], [3.635, 2.413, 20.828], [8.644, 1.414, 20.41], [5.321, 3.713, 22.748], [0.078, 6.198, 24.523], [1.817, 2.239, 24.134], [-0.04, 5.337, 20.851], [7.001, 8.962, 19.13], [5.409, 6.001, 20.35], [1.075, 7.497, 19.407], [0.072, 10.079, 23.028], [0.066, 0.944, 24.503], [8.823, 7.496, 24.148], [0.032, 1.468, 15.413], [7.07, 4.831, 23.045], [3.591, 6.404, 17.002], [3.568, 3.387, 24.563], [0.075, 8.642, 24.562], [3.735, 7.19, 19.422], [4.162, 2.802, 14.475], [1.779, 2.826, 15.24], [4.098, 7.494, 17.925], [0.905, 0.543, 10.988], [3.183, 7.109, 13.862], [5.413, 6.025, 14.077], [3.375, 1.121, 16.157], [9.79, 9.476, 12.314], [9.492, 2.885, 14.688], [8.776, 10.038, 17.11], [1.068, 5.899, 13.81], [0.278, 8.002, 14.043], [8.61, 4.367, 17.772], [3.722, 3.593, 16.729], [0.123, 2.252, 20.296], [7.604, 9.071, 17.114], [0.664, 10.493, 14.127], [10.042, 4.485, 17.191], [5.286, 8.246, 12.846], [4.518, 6.892, 13.221], [3.211, 2.578, 15.712], [0.506, 9.255, 13.267], [7.187, 10.276, 20.805], [7.52, 4.207, 16.745], [5.502, 5.259, 16.407]]}, "notes_on_the_results": {"known_limit": "Where our DFT code holds a lanthanide's 4f shell in the core, it uses pslibrary's PAW files with an added f projector. That projector was set by agreement with VASP, so a repeat in VASP isn't wholly independent. "}, "run_times": ["melt and quench of 2 cells with the learned potential PET-MAD, 64 runs (170 atoms): 2,519 to 5,143 s each on 4 vCPUs (AMD EPYC, Intel Xeon).", "r²SCAN relaxation in our DFT code, 127 runs (170 atoms): 147 to 1,183 s each on 16 vCPUs (AMD EPYC, Intel Xeon).", "HSE06 single point in our DFT code, 4 runs (170 atoms): 701 to 963 s each on 16 vCPUs (Intel Xeon).", "r²SCAN relaxation in our DFT code (170 atoms): 905 s on 16 vCPUs (Intel Xeon)."]}